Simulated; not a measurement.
{"material": "amorphous Hf₄₇La₃₂Zr₂₁ oxide", "family": "amorphous high-κ oxides", "design": {"base": "Hf", "second": "La", "second_percent": 32, "third": "Zr", "third_percent": 21, "fourth": null, "fourth_percent": 0, "nitrogen": 0}, "nominal_atomic_percent": {"Hf": 16.55, "La": 11.27, "O": 64.79, "Zr": 7.39}, "method": "One cell of this glass, which learned potentials quenched from the melt and DFT then relaxed. One cell's values scatter about the glass's. Springs kept the hot anions from pairing. So fast a quench leaves more disorder than a real glass has, and the composition may really crystallise or unmix. VASP then calculated the cells in r²SCAN+rVV10 at one k-point, without spin. A cell counts as relaxed if no force is over 0.15 eV/Å. A learned potential proposes how the ions follow a strain or a field, and directions in which it slides are pinned. That can leave one cell's modulus a fifth too high. The moduli are Voigt's averages, an upper bound. Neighbours are counted within 1.32 times the cation's usual distance to its three nearest anions, and their means are over the cations. The mean bond length averages each kind of bond's median. The formation energy is from the elements' crystals and molecules, whose runs had their own cutoff and k-meshes, with no correction. The electrons' responses are plain r²SCAN's. The spectrum is of independent electrons on a finer mesh, with the empty bands raised by HSE06's shift. Tauc's line is fitted where α is 30,000 to 200,000 per cm, and no gap is given where it ends well below the cells' lowest transitions. The index is at 633 nm, from ε∞ in a finite field, with that spectrum's dispersion.", "check_against_measurements": {"summary": "Against measurements on dense films and bulk glasses of oxides and oxynitrides, this method's mean error, and its root-mean-square error in a change, were: density 1% low and 5% (45 cases); Young's modulus 18% low and 21% (29 cases); index 1% high and 3% (34 cases); dielectric constant κ 3% low and 37% (76 cases); Tauc gap 13% low and 23% (31 cases, and 1 with no value). Over amorphous materials of all sorts, they were 1% high and 2% for 50 bond lengths, and 1% high and 13% for 53 coordination numbers. No formation energy or thermal conductivity was compared.", "properties": {"density": {"bar": "met", "least_change_taken_as_resolved": "12%"}, "Young's modulus": {"bar": "missed, with an error in a change of 21% (23% among films), against a bar of 11% and 64% for predicting no change", "least_change_taken_as_resolved": "26%"}, "refractive index": {"bar": "missed, with an error in a change of 4.1% among films, against a bar of 3.5% and 19% for predicting no change", "least_change_taken_as_resolved": "7%"}, "dielectric constant κ": {"bar": "missed, with an error in a change of 37% (45% among films), against a bar of 15% and 90% for predicting no change", "least_change_taken_as_resolved": "57%"}, "Tauc gap": {"bar": "missed, with an error in a change of 23%, against a bar of 9% and 39% for predicting no change", "least_change_taken_as_resolved": "26%"}, "mean bond length": {"bar": "missed, with an error in a change of 2.7% among films, against a bar of 2% and 22% for predicting no change", "least_change_taken_as_resolved": "4%"}, "mean coordination number": {"bar": "missed, with an error in a change of 13% (15% among films), against a bar of 10% and 69% for predicting no change", "least_change_taken_as_resolved": "17%"}}}, "known_limit": "In the comparison with measurements, five of nine films with much La or Zr had a calculated κ of 1.6 to 1.8 times the measured one, though two of LaLuO₃ had a third too little. So a rise in κ that comes from adding either may not be real.", "atoms_in_the_cell": {"Hf": 17, "La": 12, "O": 66, "Zr": 7}, "density_g_per_cm3": 7.625, "youngs_modulus_gpa": 132.468, "mean_coordination": 6.722, "mean_bond_length_angstrom": 2.267, "formation_energy_ev_per_atom": -3.763, "static_dielectric_constant": 22.719, "refractive_index": 2.102, "tauc_gap_ev": 5.278, "bulk_modulus_gpa": 119.195, "shear_modulus_gpa": 50.377, "electronic_dielectric_constant": 4.287, "hse06_gap_between_levels_at_gamma_ev": 5.221, "failures": [], "structure_from_the_learned_potential": {"cubic_cell_side_angstrom": 11.199, "positions_angstrom": {"Hf": [[5.396, 5.264, 10.7], [7.037, 7.036, 2.553], [7.964, 10.318, 6.223], [1.849, 5.522, 7.75], [2.465, 6.453, 10.678], [6.265, 2.168, 10.859], [8.074, 3.568, 2.266], [9.79, 7.739, 7.939], [8.041, 7.251, 10.653], [3.95, 0.689, 2.255], [4.722, 3.157, 7.626], [4.462, 5.589, 5.596], [6.226, 1.896, 5.172], [10.408, 5.702, 1.921], [1.606, 10.356, 3.621], [9.722, 1.58, 4.64], [0.708, 2.65, 2.645]], "La": [[5.553, 7.744, 7.943], [0.817, 9.648, 0.19], [7.408, 10.688, 2.534], [1.754, 8.683, 6.803], [10.681, 4.446, 9.877], [4.003, 11.07, 8.212], [10.274, 5.154, 5.476], [7.424, 10.498, 9.684], [4.627, 3.865, 2.608], [1.615, 2.235, 6.165], [2.134, 6.864, 2.766], [2.506, 2.32, 10.569]], "O": [[4.27, 6.518, 9.647], [3.092, 6.694, 6.625], [8.072, 1.616, 9.919], [0.692, 0.89, 4.023], [9.943, 10.887, 0.057], [6.735, 5.149, 3.032], [1.681, 11.193, 7.162], [0.504, 4.133, 7.307], [8.03, 1.129, 6.009], [8.069, 8.364, 8.948], [4.062, 9.303, 6.641], [10.882, 6.917, 3.6], [1.926, 4.667, 9.674], [0.218, 6.765, 6.986], [9.301, 4.779, 3.3], [3.117, 2.143, 8.408], [9.252, 8.746, 6.13], [9.928, 1.931, 2.448], [5.564, 5.228, 7.359], [5.462, 8.333, 2.763], [9.026, 11.068, 7.981], [11.067, 9.281, 8.494], [3.169, 4.188, 6.704], [7.676, 1.616, 1.176], [9.8, 6.666, 9.745], [6.987, 5.951, 9.516], [8.737, 6.764, 1.316], [8.744, 3.881, 8.97], [2.708, 2.345, 2.712], [1.547, 0.061, 9.886], [8.202, 8.448, 3.388], [10.59, 1.409, 6.643], [2.227, 10.913, 1.665], [0.873, 4.633, 2.464], [6.739, 2.776, 7.484], [6.141, 6.851, 0.649], [8.636, 6.292, 6.972], [9.22, 10.806, 4.23], [6.511, 9.985, 7.489], [6.403, 10.499, 4.752], [5.358, 3.716, 5.15], [9.511, 4.094, 0.768], [7.336, 9.032, 0.427], [3.068, 8.092, 0.676], [4.703, 1.425, 6.467], [3.585, 10.899, 4.009], [8.862, 3.615, 6.391], [1.779, 7.242, 9.018], [0.216, 9.324, 2.502], [5.092, 9.202, 9.816], [7.909, 2.411, 3.924], [0.712, 6.582, 0.648], [6.498, 3.949, 0.781], [3.558, 5.493, 3.832], [10.565, 1.896, 9.319], [5.472, 1.588, 3.324], [0.466, 9.545, 5.126], [5.25, 10.61, 1.33], [3.704, 5.168, 0.705], [0.488, 2.39, 0.566], [11.175, 3.14, 4.592], [5.504, 7.334, 5.394], [2.759, 8.538, 4.2], [5.185, 3.54, 9.65], [4.472, 2.026, 0.732], [5.515, 0.776, 9.666]], "Zr": [[9.711, 1.594, 0.213], [0.057, 0.102, 8.356], [4.714, 9.156, 4.694], [5.053, 8.758, 0.554], [10.103, 8.798, 4.099], [8.851, 2.051, 7.856], [7.568, 4.765, 7.652]]}}, "structure_relaxed_by_dft": {"cubic_cell_side_angstrom": 11.168, "positions_angstrom": {"Hf": [[5.377, 5.261, 10.668], [7.0, 7.024, 2.57], [7.96, 10.291, 6.207], [1.854, 5.508, 7.72], [2.453, 6.433, 10.647], [6.238, 2.179, 10.819], [8.03, 3.562, 2.264], [9.774, 7.697, 7.924], [8.023, 7.229, 10.63], [3.947, 0.688, 2.25], [4.706, 3.147, 7.586], [4.469, 5.575, 5.569], [6.218, 1.863, 5.15], [10.365, 5.687, 1.919], [1.601, 10.323, 3.606], [9.705, 1.582, 4.636], [0.71, 2.64, 2.633]], "La": [[5.564, 7.711, 7.912], [0.821, 9.605, 0.19], [7.403, 10.688, 2.523], [1.756, 8.654, 6.766], [10.68, 4.399, 9.854], [4.003, 11.031, 8.169], [10.26, 5.133, 5.458], [7.391, 10.467, 9.662], [4.592, 3.855, 2.592], [1.636, 2.207, 6.14], [2.118, 6.843, 2.748], [2.505, 2.278, 10.536]], "O": [[4.256, 6.522, 9.622], [3.12, 6.682, 6.618], [8.035, 1.614, 9.891], [0.687, 0.89, 4.01], [9.9, 10.848, 0.064], [6.698, 5.133, 3.036], [1.686, 11.14, 7.133], [0.5, 4.112, 7.292], [8.017, 1.131, 6.003], [8.054, 8.335, 8.92], [4.07, 9.26, 6.612], [10.852, 6.891, 3.597], [1.935, 4.651, 9.644], [0.23, 6.742, 6.952], [9.259, 4.76, 3.304], [3.081, 2.155, 8.359], [9.229, 8.71, 6.12], [9.908, 1.898, 2.435], [5.545, 5.209, 7.342], [5.418, 8.318, 2.753], [9.008, 11.024, 7.957], [11.043, 9.243, 8.473], [3.155, 4.179, 6.657], [7.652, 1.624, 1.17], [9.782, 6.635, 9.728], [6.969, 5.922, 9.494], [8.701, 6.756, 1.333], [8.721, 3.87, 8.95], [2.701, 2.342, 2.719], [1.546, 0.062, 9.854], [8.164, 8.439, 3.394], [10.574, 1.394, 6.629], [2.214, 10.909, 1.65], [0.862, 4.626, 2.481], [6.723, 2.754, 7.472], [6.127, 6.84, 0.657], [8.613, 6.27, 6.942], [9.194, 10.773, 4.235], [6.498, 9.964, 7.467], [6.376, 10.511, 4.742], [5.352, 3.694, 5.158], [9.465, 4.084, 0.774], [7.318, 9.018, 0.43], [3.036, 8.086, 0.68], [4.678, 1.414, 6.444], [3.574, 10.883, 4.005], [8.837, 3.589, 6.361], [1.771, 7.227, 8.984], [0.215, 9.285, 2.488], [5.075, 9.187, 9.783], [7.888, 2.377, 3.907], [0.693, 6.545, 0.637], [6.463, 3.951, 0.783], [3.537, 5.489, 3.823], [10.531, 1.885, 9.301], [5.467, 1.598, 3.294], [0.453, 9.536, 5.109], [5.239, 10.589, 1.322], [3.683, 5.175, 0.713], [0.482, 2.426, 0.543], [11.15, 3.129, 4.575], [5.531, 7.309, 5.357], [2.736, 8.529, 4.2], [5.165, 3.539, 9.613], [4.454, 2.035, 0.737], [5.465, 0.783, 9.655]], "Zr": [[9.675, 1.588, 0.225], [0.054, 0.092, 8.327], [4.703, 9.136, 4.671], [5.033, 8.736, 0.551], [10.069, 8.767, 4.096], [8.83, 2.043, 7.836], [7.55, 4.741, 7.623]]}}, "run_times": ["melt and quench on the learned potential PET-MAD-S 1.6 (with VASP's single points, to correct its pressure), 6 runs (97 to 102 atoms): 8,761 to 9,878 s each on 4 vCPUs (AMD EPYC).", "r²SCAN+rVV10 relaxation in VASP, 6 runs (97 to 102 atoms): 605 to 1,411 s each on 16 vCPUs (AMD EPYC, Intel Xeon).", "r²SCAN response to a field in VASP, 4 runs (97 to 102 atoms): 1,851 to 4,031 s each on 16 vCPUs (AMD EPYC, Intel Xeon).", "r²SCAN+rVV10 force constants in VASP, 4 runs (97 to 102 atoms): 810 to 1,510 s each on 16 vCPUs (AMD EPYC, Intel Xeon).", "r²SCAN+rVV10 elastic constants in VASP, 6 runs (97 to 102 atoms): 799 to 3,942 s each on 16 vCPUs (AMD EPYC, Intel Xeon).", "HSE06 levels in VASP, 4 runs (97 to 102 atoms): 253 to 614 s each on 16 vCPUs (AMD EPYC, Intel Xeon).", "r²SCAN optical spectrum in VASP, 4 runs (97 to 102 atoms): 881 to 1,941 s each on 16 vCPUs (AMD EPYC, Intel Xeon)."]}